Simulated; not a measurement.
{"series": "Loss of allyl from M(allyl)(NMe2)3 as a radical, in the gas", "what_changes": "the central atom, M", "about": "These values are gathered from the members' own records, and the series may have further members that aren't given here. A pair of members is compared in the methods that have both. The methods disagree on it if two put it in opposite orders, each by more than any stated margin, and it's otherwise too close to tell if one is within that margin. Signs are counted likewise. A percentage is null where the mean size is within the margin. Agreement between methods doesn't show that they're right.", "quantities": [{"quantity": "the reaction's enthalpy at 298 K, in kJ/mol", "methods_and_checks": [{"for": ["Zr(allyl)(NMe2)3", "Hf(allyl)(NMe2)3"], "about": "Single points, in Gaussian bases, on PBE0-D3(BJ) structures, with shared vibrational and spin–orbit terms. CCSD(T) is in a triple-zeta basis, with MP2's correction to quadruple zeta. A member may never have been made. The check that follows covers only the members that are marked as within it. On 30 measured transition metals' bond enthalpies (nearly all to F, Cl or methyl, and none of them to Zr or Hf), ωB97M-V is off by a mean of 18 kJ/mol (4.8%), and passes the marks that were set beforehand."}, {"for": ["Si(allyl)(NMe2)3"], "about": "Single points, in Gaussian bases, on PBE0-D3(BJ) structures, with shared vibrational and spin–orbit terms. CCSD(T) is in a triple-zeta basis, with MP2's correction to quadruple zeta. A member may never have been made. The check that follows covers only the members that are marked as within it. On 36 measured main-group bond enthalpies (nearly all to H, halogens or alkyls, and none of them to Ga or In), ωB97M-V is off by a mean of 10 kJ/mol (3.1%), and passes the marks that were set beforehand."}], "members": [{"member": "Zr(allyl)(NMe2)3", "note": "The DFT code warned of allyl in CCSD(T) (reference not lowest), so that method's value is less sure.", "ωB97M-V": 275.2, "PBE0-D3(BJ)": 257.7, "r²SCAN-D4": 246.0, "ωB97M(2)": 276.2, "CCSD(T)": 270.4}, {"member": "Hf(allyl)(NMe2)3", "note": "The DFT code warned of allyl in CCSD(T) (reference not lowest), so that method's value is less sure.", "ωB97M-V": 292.5, "PBE0-D3(BJ)": 272.6, "r²SCAN-D4": 260.8, "ωB97M(2)": 295.4, "CCSD(T)": 285.1}, {"member": "Si(allyl)(NMe2)3", "note": "The DFT code warned of allyl in CCSD(T) (reference not lowest), so that method's value is less sure.", "ωB97M-V": 329.3, "PBE0-D3(BJ)": 299.7, "r²SCAN-D4": 277.4, "ωB97M(2)": 327.1, "CCSD(T)": 320.5}], "agreement": {"margin": 4.0, "all methods": {"on_each_member's_sign": {"agree": 3, "disagree": 0}, "on_each_pair's_order": {"agree": 3, "disagree": 0}}, "PBE0-D3(BJ) against ωB97M-V": {"on_each_member's_sign": {"agree": 3, "disagree": 0}, "on_each_pair's_order": {"agree": 3, "disagree": 0}, "mean_difference": -22.3, "mean_absolute_difference_as_percent_of_the_mean_size": 7.5, "mean_absolute_difference_in_changes_between_members_as_percent_of_their_mean_size": 22.4}, "r²SCAN-D4 against ωB97M-V": {"on_each_member's_sign": {"agree": 3, "disagree": 0}, "on_each_pair's_order": {"agree": 3, "disagree": 0}, "mean_difference": -37.6, "mean_absolute_difference_as_percent_of_the_mean_size": 12.6, "mean_absolute_difference_in_changes_between_members_as_percent_of_their_mean_size": 42.0}, "ωB97M(2) against ωB97M-V": {"on_each_member's_sign": {"agree": 3, "disagree": 0}, "on_each_pair's_order": {"agree": 3, "disagree": 0}, "mean_difference": 0.567, "mean_absolute_difference_as_percent_of_the_mean_size": 0.7, "mean_absolute_difference_in_changes_between_members_as_percent_of_their_mean_size": 9.4}, "CCSD(T) against ωB97M-V": {"on_each_member's_sign": {"agree": 3, "disagree": 0}, "on_each_pair's_order": {"agree": 3, "disagree": 0}, "mean_difference": -7.0, "mean_absolute_difference_as_percent_of_the_mean_size": 2.3, "mean_absolute_difference_in_changes_between_members_as_percent_of_their_mean_size": 7.4}}}]}